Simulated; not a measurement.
{"formula": "AgIn5Te8", "space_group": "P-42m", "property": "second-order optical susceptibility", "method": {"name": "r²SCAN perturbation theory to third order, for the electrons at low frequency with the ions held, on the structure from r²SCAN+rVV10", "program": "The DFT code, with our own scripts for the figures over directions", "known_error": "In our tests on CdTe, ZnGeP₂, GaAs and ZnO, whose gaps in r²SCAN are under 1.5 eV, the largest entries were 1.2, 1.2, 1.35 and 3.2 times those measured with infrared light (ZnO's by Zu et al., arXiv:2304.14532), and a smaller entry was far rougher."}, "notes": ["The response has local fields but no excitons, and keeps r²SCAN's own gap, which is about 0.8 eV on its k-mesh, though a mesh can miss the band edges.", "d is half of χ⁽²⁾, in Voigt's notation with x, y and z along a, b and c. Symmetry, and Kleinman's at low frequency, gives the entries that aren't listed, and all change sign in the inverted crystal.", "A powder's d is Kurtz and Perry's root mean square over orientations, which ignores phase matching. The largest d is a size, without its sign.", "A direction in square brackets is a lattice vector's.", "The values leave out spin–orbit coupling.", "The remaining notes are on the crystal's structure and ground state.", "r²SCAN+rVV10 puts Cu's and Ag's filled d levels too high, so such a compound's gap is typically 0.6 to 1.1 eV too narrow, and can close.", "With spin–orbit coupling a gap in r²SCAN+rVV10 is usually too narrow, so it needn't be nearer the real one than the gap without."], "values": {"powder_d_pm_per_V": 116, "largest_d_with_pump_and_harmonic_polarised_alike_pm_per_V": 158, "light_polarised_for_that_d": "along [221]", "d_pm_per_V": {"d14": -137}, "refractive_indices_for_light_polarised": {"across c": 3.053, "along c": 3.066}, "miller_ratio_pm_per_V": 0.199}, "structure": {"cell": {"a": 6.23, "c": 12.595}, "sites": [["Ag", "1a", 0, 0, 0], ["In", "1b", 0.5, 0.5, 0.5], ["In", "4m", 0, 0.5, 0.244], ["Te", "4n", 0.2232, 0.2232, 0.3877], ["Te", "4n", 0.2727, 0.2727, 0.8883]], "relaxed_in": "r²SCAN+rVV10", "starting_structure": "a calculated one from the Materials Project"}, "ground_state": {"method": "r²SCAN+rVV10", "program": "dft", "energy_above_hull_meV_per_atom": 0, "magnetic_order": "none"}, "notes_on_the_results": {"notes": ["Miller's ratio is the powder's d over the cube of the mean linear susceptibility. The run bounds its own numerical error at 0.21 pm/V in an entry of d."]}, "run_times": {"this_property": ["r²SCAN DFPT Raman tensors and χ⁽²⁾ with their ground state (14 atoms, 32 k-points, 500-point k-mesh for the density and further k-points of its own for the field's response): 42 min on 16 vCPUs (AMD EPYC)."]}}